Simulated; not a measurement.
{"formula": "Pb2ScSbO6", "space_group": "C2/c", "property": "refractive index and optical absorption", "method": {"name": "r²SCAN by independent particles, moved to HSE06's gap, without excitons, local fields, phonons or spin–orbit coupling", "program": "dft", "known_error": "In our tests on 54 crystals with direct gaps over 1.2 eV, it missed the refractive index measured below the gap by 3% on average, while Abbe numbers were about a quarter too high, and absorption near the edge was often only half the measured."}, "notes": ["If p, d or f levels of Pb and Sb form a band edge, spin–orbit coupling mixes them, which can shrink the spread between polarisations.", "The onsets share the error of HSE06's gap. In our tests on 56 compounds of Tl, Pb or Bi, HSE06 without spin–orbit coupling missed the measured gap by 0.5 eV on average, and was usually too wide.", "Coordinates of k are in the reciprocal axes of the conventional cell.", "The remaining notes are on the crystal's structure and ground state.", "The gap in r²SCAN is typically 20 to 30% too narrow, by our tests.", "With spin–orbit coupling a gap in r²SCAN is usually too narrow, so it needn't be nearer the real one than the gap without."], "caution": "Some of these results are doubtful; see the notes after them.", "values": {"refractive_index_at_long_wavelengths": 2.28, "electronic_permittivity": 5.21, "refractive_index_at_589_nm": 2.36, "birefringence_at_long_wavelengths": 0.009, "birefringence_at_589_nm": 0.01, "abbe_number": 23, "onset_of_direct_absorption_at_1_per_μm_eV": 3.93, "onset_above_band_gap_eV": 0.05, "onset_of_direct_absorption_at_10_per_μm_eV": 4.72, "direct_absorption_at_589_nm_per_μm": 0, "efficiency_of_an_ideal_solar_cell_0.5_μm_thick_by_direct_absorption_percent": 0.1}, "structure": {"cell": {"a": 9.922, "b": 5.738, "c": 9.927, "beta": 109.05}, "sites": [["Pb", "8f", 0.129, 0.2243, 0.6287], ["Sc", "4e", 0, 0.2536, 0.25], ["Sb", "4c", 0.25, 0.25, 0], ["O", "8f", 0.1036, 0.2225, 0.0964], ["O", "8f", 0.141, 0.0194, 0.8575], ["O", "8f", 0.1451, 0.4932, 0.3731]], "relaxed_in": "r²SCAN", "starting_structure": "a calculated one from the Open Quantum Materials Database"}, "ground_state": {"method": "r²SCAN", "program": "dft", "energy_above_hull_meV_per_atom": 22, "magnetic_order": "none"}, "notes_on_the_results": {"notes": ["Every transition is moved up by 0.64 eV, which makes the least direct gap 3.89 eV, as in HSE06. That is also its band gap, to within 0.02 eV.", "The transition across r²SCAN's least direct gap, at the zone-boundary point k = (1, 0, 0), is allowed: its Kane energy 2|p|²/m is 3.22 eV, as a mean over polarisations.", "Some polarisation reaches 1 per μm at 3.89 eV, and at 4.09 eV all of them do, a spread of 0.20 eV. The first polarisation lies at 35° from a and the last along b, 90° apart.", "Up to 11 eV, the mean ε₂, smoothed by 0.1 eV, has a peak of 9.0 at 7.1 eV.", "Spin–orbit coupling, which is left out, narrows the least direct gap by 0.32 eV, and may move the onsets by as much."]}, "run_times": {"this_property": ["HSE06 single point with band energies (20 atoms, 24 k-points, bands at 3 k-points): 26 s on 16 vCPUs (Intel Xeon).", "r²SCAN single point with independent-particle optics (20 atoms, 64 k-points, 159 bands, k·p interpolation between the k-points): 1.9 min on 4 vCPUs (Intel Xeon).", "r²SCAN single point with independent-particle optics (20 atoms, 64 k-points, 1 k-point for the optics, 42 empty bands): 27 s on 4 vCPUs (Intel Xeon).", "Together these used 16 vCPU-minutes."]}}